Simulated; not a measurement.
{"film": "amorphous InGaZnO₄ (cooled at 3 K/ps)", "defect": "one added H", "method": "Plane-wave PAW DFT in VASP 6.6.1, with the potentials In_d, Ga_d_GW, Zn, O and H, at 450 eV, in a periodic amorphous cell of about 72 metal atoms, made self-consistent at the one k-point (¼, ¼, ¼). Each run begins with a rough one in PBEsol, which in a charged cell gives a BRMIX warning, as it starts from neutral atoms. Every run is a single point at a structure that r²SCAN relaxed in our DFT code, in a cell that a learned potential had quenched. A defect's structure is a minimum from a search about one site. It needn't be the lowest there, nor its charge the stable one. The cell has one defect for about 100 O, and a uniform background cancels any charge. Its O are matched to the perfect film's by the least movement, which also names any vacant site, and a distance from the defect is from the nearest of that site and its H. r²SCAN and LAK are meta-GGAs, and HSE06 is a screened hybrid. A quadrupole coupling, as NMR sees it, is C_Q = eQV_zz/h, where V_zz is the largest principal value in size of the electric field gradient at the nucleus, with the atoms at rest and no spin. η is that tensor's asymmetry, from 0 to 1, and near 1 the sign of C_Q means little. Q is 2.85783 for ²H, −25.58 for ¹⁷O, 772 for ¹¹⁵In, 107 for ⁷¹Ga and 122 for ⁶⁷Zn, in mb (Pyykkö, Mol. Phys. 116, 1328, 2018), the last good to 8%. The cores are frozen, so their polarisation is left out. The atoms described are any H, any hydroxyl's O, the nearest metal to any H on metal and, where electrons are trapped, the nearby metal or pair of metals whose spheres gain most s electrons in r²SCAN. Beside an H, those must also match the metals that hold the electrons in our DFT code. If that leaves no O or no metal, the most changed one is added, which is that within 4 Å whose 1s level the defect moves most, up or down. In, Ga and Zn count as bonded to O within 2.65, 2.35 and 2.5 Å, and to H within 2.45, 2.2 and 2.25, and H to O within 1.3.", "film's_making": "The film is modelled by 8 cubic, periodic and stoichiometric cells of 168 atoms, with no surface and no hydrogen of their own. A learned potential cooled each from a melt, at 3 K/ps from 1,900 to 700 K, at no pressure. r²SCAN relaxed the cells to zero pressure, though a cube keeps a shear stress of about 1 GPa, and aged them: it put a vacancy (neutral, and +2) or a proton at each O, or a hydride beside each metal atom, relaxed, undid that and relaxed again, and kept any form that was over 0.04 eV lower with no O–O or metal–metal bond. A wider search can still find lower ones. A sputtered or ALD film isn't made so, and its structure may differ.", "known_errors": "Against PySCF's r²SCAN with all electrons in 11 small molecules, the gradients at In, Ga and Zn were on average 10 to 12% too small with the usual potentials, and 2 to 4% with semicore ones, which free the next s and p shells. With either they were about 4% too small at O, and 3% too large at H. In four cells of amorphous InGaZnO₄, semicore potentials raised In's by 10%, Ga's by 9% and Zn's by 4%. No value here is corrected for that. In five defects' cells with the usual potentials, a cutoff of 600 eV or four k-points moved an element's in r²SCAN by under 1% on average. No larger cell was tried, and no second code has repeated a film.", "lab_check": "Against seven measured couplings of Zn, Ga and O in crystalline oxides and hydroxides, r²SCAN's median miss was 20%, which misses our bar of 15%, LAK's 20% and HSE06's 18%. r²SCAN's were 20 to 26% too small at three Ga, 43% at the one Zn, and up to 17% too large at three O. With semicore potentials, which we tried afterwards, its median miss was 18%. We found none at In or H, or in a film.", "series": "Quadrupole couplings: added H atoms in amorphous InGaZnO₄ (cooled at 3 K/ps)", "cell": {"name": "cell 2, site 90", "atoms_with_no_defect": "In24 Ga24 Zn24 O96", "side_Å": 12.95, "film's_density_g/cm³": 5.88}, "charge": "−1", "hydrogen_is": "H on metal", "atoms_within_4_Å_of_the_defect_or_described_below,_by_their_numbers_in_this_cell,_xyz_in_Å": "H 168: 0.00 0.00 0.00; Zn 53: 0.17 1.32 -1.22; Zn 51: -0.53 -1.86 0.36; Ga 35: -1.63 0.59 1.04; O 90: -1.61 1.94 -0.32; O 117: -1.05 -0.98 2.11; O 137: -2.36 -0.98 -0.19; O 79: 1.69 1.99 -0.15; Ga 37: 1.09 2.01 1.54; O 165: 1.09 -2.48 -0.57; O 76: -0.53 1.66 2.33; O 118: 0.90 0.24 -2.78; Zn 69: 0.77 -1.86 -2.40; O 77: 1.92 0.47 2.44; In 7: 2.59 -1.30 1.41; O 136: 3.25 -0.22 -0.19; O 100: -2.30 0.57 -2.78; In 21: 0.14 -0.04 3.67; O 135: 0.08 3.17 -2.01; Ga 39: -0.79 0.12 -3.75; Ga 24: -2.85 1.98 -1.68; O 121: -3.22 0.91 1.91; O 119: 1.52 -2.62 2.51; O 160: -1.09 -3.78 0.41", "about_this_form": ["This form came from a search for H on metal, which usually isn't the lowest at this charge: in r²SCAN a hydroxyl beside a metal–metal bond is often lower."], "nuclei": [{"nucleus": "²H of atom 168", "is": "an H on metal", "neighbours_(and_how_many_O_each_metal_has)": "Zn at 1.81 Å (4 O), Zn at 1.97 Å (4 O), Ga at 2.03 Å (5 O); nearest O at 2.54 and 2.55 Å", "C_Q_MHz": {"r²SCAN": 0.03, "LAK": 0.031, "HSE06": 0.032}, "η": {"r²SCAN": 0.59, "LAK": 0.58, "HSE06": 0.58}}, {"nucleus": "¹⁷O of atom 90", "is": "the most changed O within 4 Å", "neighbours_(and_how_many_O_each_metal_has)": "Ga at 1.84 Å (4 O), Ga at 1.91 Å (5 O), Zn at 2.09 Å (4 O), In at 2.65 Å (6 O)", "from_the_defect_Å": 2.54, "in_the_perfect_film": "Ga at 1.88 Å (4 O), Ga at 1.88 Å (5 O), Zn at 1.97 Å (4 O)", "moved_from_there_Å": 0.32, "in_the_perfect_film_in_r²SCAN": {"C_Q_MHz": 4.81, "η": 0.6}, "C_Q_MHz": {"r²SCAN": -3.35, "LAK": -3.18, "HSE06": -3.53}, "η": {"r²SCAN": 0.78, "LAK": 0.74, "HSE06": 0.76}}, {"nucleus": "⁶⁷Zn of atom 53", "is": "the nearest metal to an H on metal", "neighbours": "O at 1.97, 2.01, 2.04 and 2.09 Å; H at 1.81 Å; nearest metal Ga at 2.97 Å", "from_the_defect_Å": 1.81, "in_the_perfect_film": "O at 1.94, 1.94, 1.95 and 1.97 Å; nearest metal Ga at 2.93 Å", "moved_from_there_Å": 0.26, "in_the_perfect_film_in_r²SCAN": {"C_Q_MHz": -12.8, "η": 0.63}, "C_Q_MHz": {"r²SCAN": 6.7, "LAK": 7.1, "HSE06": -7.1}, "η": {"r²SCAN": 0.99, "LAK": 0.97, "HSE06": 1.0}}], "other_atoms_within_4_Å": {"columns": "the atom (and its neighbours), its distance from the defect in Å, C_Q in MHz in the perfect film in r²SCAN, the same here in r²SCAN, LAK and HSE06, and η here in r²SCAN", "rows": ["Zn 51 (4 O and 1 H, was 4 O) 1.97 -20.0 20.3 20.9 21.2 0.96", "Ga 35 (5 O and 1 H, was 5 O) 2.03 13.5 13.0 13.3 13.5 0.40", "O 117 (InGaZn2) 2.55 2.04 1.97 1.80 2.10 0.06", "O 137 (InGaZn2) 2.57 -1.71 -1.68 -1.54 -1.87 0.79", "O 79 (Ga2Zn) 2.61 5.68 -5.66 -5.46 -5.83 0.88", "Ga 37 (4 O) 2.76 26.0 24.1 24.3 25.1 0.98", "O 165 (InZn2) 2.77 1.54 1.30 1.29 1.33 0.76", "O 76 (InGa2Zn) 2.91 3.70 3.54 3.38 3.53 0.52", "O 118 (GaZn3) 2.94 -2.87 -3.12 -3.01 -3.20 0.17", "Zn 69 (5 O) 3.13 -26.0 -26.0 -26.4 -27.3 0.49", "O 77 (In3Ga) 3.14 -2.26 -2.34 -2.23 -2.44 0.60", "In 7 (4 O) 3.23 -408 -411 -408 -436 0.14", "O 136 (InGaZn) 3.26 5.86 5.82 5.55 5.97 0.21", "O 100 (InGa2) 3.66 5.60 5.61 5.27 5.81 0.35", "In 21 (7 O) 3.68 -147 154 153 162 0.84", "O 135 (In2Zn) 3.75 5.05 5.24 4.86 5.45 0.46", "Ga 39 (4 O) 3.84 -26.6 -24.0 -24.0 -25.1 0.91", "Ga 24 (4 O) 3.85 -13.3 12.0 11.9 12.6 0.78", "O 121 (InGaZn) 3.85 4.02 4.19 3.87 4.41 0.24", "O 119 (In2Ga) 3.94 4.73 4.87 4.56 5.08 0.59", "O 160 (InGaZn) 3.96 4.48 4.59 4.16 4.85 0.54"]}, "run_times": ["r²SCAN ground state, with core levels and field gradients, in VASP, 2 runs (168 to 169 atoms): 777 to 818 s each on 16 vCPUs (AMD EPYC).", "LAK ground state, with core levels and field gradients, in VASP (169 atoms): 537 s on 16 vCPUs (AMD EPYC).", "HSE06 ground state, with core levels and field gradients, in VASP (169 atoms): 3,759 s on 16 vCPUs (AMD EPYC)."]}